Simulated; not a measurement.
{"material": "amorphous Zr₀.₆Ta₀.₄O₂.₂ on GaP", "family": "amorphous insulators on silicon, germanium and other cubic channels", "design": {"channel": "GaP", "host": "Zr", "guest": "Ta", "share": 0.4, "nitrogen": 0}, "what": "one cell of amorphous Zr₀.₆Ta₀.₄O₂.₂", "formula": "Ta12Zr18O66", "method": "Quenched from the melt with the learned potential PET-MAD, which also gave the vibrations, and relaxed with its cell in r²SCAN (our DFT code). The gap with vibrations is from one snapshot, so its difference from the gap at rest is noisy. A gap is at Γ. It passes over one filled level for every 20 anions, and up to as many empty ones that are spread over fewer than ten atoms. The optical permittivity is from r²SCAN in VASP.", "check_against_measurements": {"summary": "This method failed its check, against internal photoemission from one group on 12 channels and photoemission from seven groups on silicon. Between channels, a change in the insulator's conduction edge over the channel's valence edge was 0.68 eV off (root mean square), where 0.5 was allowed and predicting no change gives 0.70. A change of insulator was 0.69 eV off for electrons, against 0.64, and 0.87 for holes, against 0.92. Without silica, both were about twice as far off as predicting no change. Against internal photoemission, the conduction edges of insulators other than silica lay 0.5 eV too low on silicon, on average, and 0.5 eV too high on germanium. Barriers for holes were 0.7 eV too high on average, and Al₂O₃'s and HfO₂'s on silicon 0.9 to 2.3 eV too high. Nine of the alloy channels weren't compared, SiGe among them. The channel's gap, which the barrier for electrons subtracts, is unchecked, as are the density, the permittivity and the bonds.", "properties": {}}, "caveats": ["By our own rule, a cell is partly crystallised if its cations' strongest Bragg peak is over half a perfect crystal's. Glassy ones have 0.15 to 0.4 of it, and some lie between.", "The hybrid's gaps of these glasses can miss those of real films by about 2 eV either way. Silica's is 9.9 eV against a measured 8.9 (Afanas'ev and Stesmans, 2000)."], "quench_ps": 14.1, "partly_crystallised": false, "density_g_cm3": 6.335, "optical_permittivity_zz": 4.527, "gap_ev": {"r2scan": 4.238, "hse06": 5.242, "dielectric_dependent_pbe0": 5.736, "dielectric_dependent_pbe0_with_vibrations": 5.431}, "cations": {"Ta": {"anions_around": 6.333, "median_bond_angstrom": 2.004}, "Zr": {"anions_around": 6.333, "median_bond_angstrom": 2.125}}, "largest_force_left_ev_angstrom": 0.052, "structure_from_learned_potential": {"lattice_angstrom": [[10.825, 0.0, 0.0], [0.0, 10.825, 0.0], [0.0, 0.0, 10.825]], "sites_fractional": [["Ta", 0.9536, 0.4118, 0.8178], ["O", 0.5859, 0.5664, 0.3141], ["O", 0.4037, 0.0196, 0.639], ["O", 0.9812, 0.3773, 0.9812], ["Ta", 0.7008, 0.3673, 0.6707], ["Zr", 0.962, 0.5299, 0.0853], ["Zr", 0.4122, 0.3595, 0.4235], ["Zr", 0.4893, 0.5939, 0.6855], ["O", 0.4537, 0.5959, 0.9062], ["O", 0.3554, 0.6682, 0.1259], ["O", 0.8265, 0.1366, 0.0404], ["Zr", 0.5343, 0.894, 0.6231], ["O", 0.8036, 0.4863, 0.3648], ["O", 0.7323, 0.2497, 0.5359], ["O", 0.8528, 0.0812, 0.4114], ["Zr", 0.6348, 0.1399, 0.3905], ["Zr", 0.6892, 0.4159, 0.2411], ["O", 0.6126, 0.9474, 0.7917], ["Ta", 0.8352, 0.6823, 0.7451], ["O", 0.9072, 0.9264, 0.1765], ["O", 0.6503, 0.696, 0.0259], ["O", 0.2295, 0.6686, 0.8391], ["O", 0.9202, 0.9585, 0.6179], ["O", 0.5475, 0.4206, 0.7652], ["O", 0.3199, 0.6075, 0.6216], ["Ta", 0.1675, 0.8156, 0.4059], ["O", 0.5013, 0.2168, 0.5209], ["O", 0.0063, 0.7579, 0.7272], ["Zr", 0.4433, 0.2223, 0.6956], ["Ta", 0.1663, 0.6673, 0.6758], ["Ta", 0.1607, 0.3273, 0.6349], ["O", 0.7621, 0.3997, 0.8495], ["O", 0.1231, 0.9905, 0.7718], ["O", 0.4638, 0.7764, 0.7572], ["Ta", 0.9687, 0.9274, 0.8045], ["Ta", 0.4178, 0.2768, 0.0379], ["O", 0.6583, 0.9816, 0.5135], ["Zr", 0.1437, 0.5205, 0.3584], ["O", 0.4387, 0.881, 0.9976], ["O", 0.8663, 0.0759, 0.8032], ["Zr", 0.8337, 0.8924, 0.4565], ["O", 0.2746, 0.2596, 0.3602], ["O", 0.0944, 0.3046, 0.7946], ["O", 0.4783, 0.0631, 0.312], ["O", 0.3445, 0.7942, 0.3891], ["O", 0.0365, 0.1508, 0.2245], ["Zr", 0.5145, 0.9991, 0.1465], ["O", 0.5606, 0.1532, 0.0327], ["O", 0.7713, 0.4886, 0.0889], ["O", 0.0014, 0.8672, 0.396], ["O", 0.101, 0.4002, 0.4885], ["O", 0.7647, 0.2412, 0.2637], ["Zr", 0.7013, 0.0917, 0.9014], ["O", 0.1174, 0.6478, 0.0448], ["Zr", 0.4428, 0.6835, 0.2866], ["Ta", 0.5618, 0.8092, 0.9086], ["O", 0.1127, 0.6548, 0.4923], ["O", 0.6676, 0.9317, 0.0163], ["O", 0.3378, 0.3736, 0.61], ["O", 0.8139, 0.8255, 0.8401], ["O", 0.5505, 0.8213, 0.2163], ["O", 0.393, 0.2443, 0.8795], ["O", 0.2969, 0.4218, 0.0295], ["O", 0.3324, 0.52, 0.35], ["O", 0.9141, 0.5827, 0.8734], ["Zr", 0.6391, 0.513, 0.9464], ["O", 0.5541, 0.7135, 0.5445], ["Ta", 0.2914, 0.5911, 0.9896], ["Ta", 0.8675, 0.1068, 0.2023], ["Zr", 0.7401, 0.8131, 0.1643], ["O", 0.801, 0.7457, 0.5802], ["Zr", 0.89, 0.1426, 0.5922], ["O", 0.8821, 0.3045, 0.6913], ["O", 0.082, 0.5061, 0.703], ["O", 0.1295, 0.7003, 0.2701], ["Zr", 0.7122, 0.6063, 0.4663], ["O", 0.0438, 0.4544, 0.2238], ["O", 0.66, 0.649, 0.7943], ["Zr", 0.2121, 0.0248, 0.6143], ["O", 0.5903, 0.4701, 0.5499], ["O", 0.2621, 0.1852, 0.6905], ["O", 0.5463, 0.4013, 0.0683], ["O", 0.206, 0.003, 0.4261], ["O", 0.9003, 0.7058, 0.135], ["O", 0.8003, 0.5221, 0.6425], ["Ta", 0.0522, 0.8122, 0.1266], ["O", 0.3339, 0.1476, 0.1263], ["O", 0.2015, 0.8328, 0.5946], ["Zr", 0.2097, 0.1103, 0.2704], ["O", 0.7559, 0.759, 0.346], ["O", 0.6327, 0.2011, 0.7585], ["O", 0.0311, 0.8816, 0.9686], ["O", 0.6999, 0.0101, 0.2394], ["O", 0.5453, 0.3072, 0.3071], ["O", 0.072, 0.1745, 0.5718], ["O", 0.1688, 0.9197, 0.2049]]}, "structure_after_r2scan": {"lattice_angstrom": [[10.664, 0.014, -0.142], [0.014, 11.091, 0.125], [-0.142, 0.125, 10.794]], "sites_fractional": [["Ta", 0.9557, 0.4278, 0.8037], ["O", 0.5922, 0.5484, 0.306], ["O", 0.3883, 0.9833, 0.6319], ["O", 0.0192, 0.3996, 0.9614], ["Ta", 0.6989, 0.3599, 0.6828], ["Zr", 0.9745, 0.53, 0.0805], ["Zr", 0.4316, 0.3578, 0.4431], ["Zr", 0.4975, 0.5908, 0.6865], ["O", 0.4662, 0.626, 0.8973], ["O", 0.36, 0.6565, 0.1372], ["O", 0.8339, 0.1346, 0.0561], ["Zr", 0.4809, 0.8561, 0.5434], ["O", 0.81, 0.4711, 0.3689], ["O", 0.7327, 0.2387, 0.5411], ["O", 0.8396, 0.0705, 0.4194], ["Zr", 0.6412, 0.1399, 0.3988], ["Zr", 0.6961, 0.4008, 0.2389], ["O", 0.5812, 0.9945, 0.8111], ["Ta", 0.8459, 0.6814, 0.7432], ["O", 0.8973, 0.9181, 0.1985], ["O", 0.6663, 0.7015, 0.0184], ["O", 0.2241, 0.6973, 0.8444], ["O", 0.8868, 0.9602, 0.6269], ["O", 0.5661, 0.4415, 0.7833], ["O", 0.3172, 0.6133, 0.6541], ["Ta", 0.1629, 0.8238, 0.4006], ["O", 0.5018, 0.1925, 0.5329], ["O", 0.0008, 0.7826, 0.7419], ["Zr", 0.468, 0.1332, 0.7111], ["Ta", 0.1585, 0.6858, 0.6788], ["Ta", 0.1822, 0.3147, 0.6035], ["O", 0.7764, 0.3872, 0.8582], ["O", 0.1009, 0.0068, 0.7686], ["O", 0.5023, 0.787, 0.7185], ["Ta", 0.9516, 0.9375, 0.8157], ["Ta", 0.4192, 0.2928, 0.0147], ["O", 0.6252, 0.9577, 0.4921], ["Zr", 0.1508, 0.526, 0.3643], ["O", 0.4564, 0.8676, 0.9842], ["O", 0.855, 0.0845, 0.8102], ["Zr", 0.818, 0.8851, 0.4629], ["O", 0.2728, 0.2577, 0.3997], ["O", 0.1174, 0.3605, 0.7505], ["O", 0.4044, 0.0414, 0.2644], ["O", 0.3545, 0.7942, 0.4056], ["O", 0.0422, 0.1359, 0.2367], ["Zr", 0.5136, 0.9815, 0.1377], ["O", 0.5482, 0.1487, 0.0406], ["O", 0.7883, 0.4783, 0.097], ["O", 0.9976, 0.8632, 0.426], ["O", 0.0885, 0.4152, 0.4942], ["O", 0.7754, 0.2356, 0.2725], ["Zr", 0.6988, 0.1041, 0.923], ["O", 0.1189, 0.6629, 0.0451], ["Zr", 0.4516, 0.6693, 0.2993], ["Ta", 0.5865, 0.8188, 0.8851], ["O", 0.1297, 0.6596, 0.4962], ["O", 0.6837, 0.9319, 0.0176], ["O", 0.3415, 0.3895, 0.6016], ["O", 0.7911, 0.8304, 0.825], ["O", 0.5513, 0.8088, 0.2204], ["O", 0.4017, 0.2305, 0.861], ["O", 0.3122, 0.4449, 0.9833], ["O", 0.3414, 0.5139, 0.3613], ["O", 0.8791, 0.5816, 0.8933], ["Zr", 0.6658, 0.5215, 0.9434], ["O", 0.5445, 0.6774, 0.5101], ["Ta", 0.31, 0.6116, 0.9788], ["Ta", 0.8742, 0.0962, 0.2193], ["Zr", 0.7405, 0.8018, 0.1638], ["O", 0.802, 0.7307, 0.5754], ["Zr", 0.8876, 0.1416, 0.6021], ["O", 0.8871, 0.3033, 0.6947], ["O", 0.0177, 0.5718, 0.7099], ["O", 0.1211, 0.6984, 0.2785], ["Zr", 0.7216, 0.5895, 0.4629], ["O", 0.062, 0.4572, 0.2219], ["O", 0.6667, 0.6524, 0.7899], ["Zr", 0.1973, 0.0254, 0.6118], ["O", 0.5892, 0.4476, 0.5509], ["O", 0.2821, 0.1742, 0.6694], ["O", 0.5601, 0.4015, 0.059], ["O", 0.2058, 0.002, 0.4252], ["O", 0.9028, 0.6995, 0.1399], ["O", 0.7935, 0.5163, 0.6525], ["Ta", 0.0501, 0.8042, 0.1283], ["O", 0.3091, 0.224, 0.1244], ["O", 0.1966, 0.8386, 0.599], ["Zr", 0.2347, 0.1273, 0.2788], ["O", 0.7583, 0.7462, 0.3485], ["O", 0.6379, 0.2143, 0.7678], ["O", 0.0124, 0.8945, 0.9795], ["O", 0.6761, 0.0179, 0.247], ["O", 0.5512, 0.2903, 0.3159], ["O", 0.0679, 0.1699, 0.5631], ["O", 0.1628, 0.9042, 0.2198]]}, "run_times": ["r²SCAN and HSE06 on the channel's crystal in our DFT code (8 atoms): 15 s on 16 vCPUs (AMD EPYC).", "melt, quench and vibrations of the glass with PET-MAD, 6 runs (96 atoms): 2,016 to 2,925 s each on 4 vCPUs (AMD EPYC).", "r²SCAN relaxation of the glass in our DFT code, 6 runs (96 atoms): 234 to 653 s each on 16 vCPUs (AMD EPYC, Intel Xeon).", "levels of the glass in our DFT code, once with HSE06 and twice with dielectric-dependent PBE0, 6 runs (96 atoms): 194 to 673 s each on 16 vCPUs (AMD EPYC, Intel Xeon).", "melt and quench of the insulator on the channel with PET-MAD, 10 runs (212 atoms): 837 to 1,239 s each on 16 vCPUs (AMD EPYC).", "r²SCAN relaxation of the stack in our DFT code, 10 runs (212 atoms): 173 to 340 s each on 16 vCPUs (AMD EPYC, Intel Xeon)."]}